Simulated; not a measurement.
{"formula": "SrNiCoF6", "space_group": "P-31c", "property": "orbital make-up of the electronic states", "method": {"name": "r²SCAN+U (U = 2.4 eV on Ni and 2.3 eV on Co), with Löwdin's projections of the states", "program": "our DFT code", "known_error": "In our tests on eleven compounds of Cr to Ni, VASP's U, which acts on other orbitals than our DFT code's, gave the d states 1 to 9 points more of the valence edge, in one made the lowest empty state another band's, and moved the d states' centre up by up to 0.4 eV and the anion's p down by up to 0.6 in the five where those were compared, while another choice of orbitals often changes a share by 10 to 60% of itself."}, "notes": ["Our DFT code projects the states on free atoms' orbitals, made orthogonal by Löwdin's method, and our own script averages over energy, so counts and shares are approximate.", "A shell's centre is the mean energy of the middle 80% of its filled states, over all its element's atoms, and its marks are the means around their 10% and 90% points. Its count includes its share of the bonds, so a formally empty shell has one too.", "What a shell has below the lowest energy that is counted, as in the 2s bands of N, O and F, is left out, so its count can be short.", "Energies are from the valence-band top, and states are counted down to −12 eV. A shell may have gaps between its marks, so its centre is a mean and needn't be a level. Weight in a distant band can pull a mark far out, and the centre too.", "The U lowers the filled states of the shell that it acts on and raises the empty ones, so these figures depend on its size.", "The shares of the highest filled and the lowest empty state are means over any states that are degenerate with them. Those within 0.3 eV can differ, since a flatter band nearby can outweigh that state.", "The rest of the states lies in shells that aren't named, such as most elements' outer s, or in no orbital, as between the atoms. Most metals' empty p shells aren't projected on, so their neighbours' counts and shares take in part of that weight.", "The empty d shell of Sr is projected on for the shares, and not for the counts.", "The d shell of Sr is wide enough to take in part of the neighbours' states, so its weight in the filled states can be too high.", "The remaining notes are on the crystal's structure and ground state.", "In our tests on five chlorides and bromides, the gap in r²SCAN with a U was up to 1.5 eV too narrow. We have tested no fluoride, whose gap may be several eV too narrow.", "r²SCAN+U can choose the wrong magnetic order, or give one to a crystal that really has none."], "caution": "The crystal's structure or ground state is in some doubt; see the notes after the results.", "values": {"filled_shells": {"Ni 3d": {"electrons_per_atom": 8.1, "centre_eV": -2.42, "lower_mark_eV": -5.5, "upper_mark_eV": -1.2}, "Co 3d": {"electrons_per_atom": 7.1, "centre_eV": -2.03, "lower_mark_eV": -5.3, "upper_mark_eV": 0.0}, "F 2p": {"electrons_per_atom": 5.7, "centre_eV": -3.82, "lower_mark_eV": -5.4, "upper_mark_eV": -2.0}}, "shares_within_0.3_eV_of_the_valence_band_top_percent": {"Co 3d": 87, "F 2p": 11, "Ni 3d": 1}, "shares_within_0.3_eV_of_the_conduction_band_bottom_percent": {"Co 3d": 91, "Ni 3d": 5, "F 2p": 2, "the rest": 1}, "shares_of_the_highest_filled_state_percent": {"Co 3d": 85, "F 2p": 14}, "shares_of_the_lowest_empty_state_percent": {"Co 3d": 90, "Ni 3d": 7, "F 2p": 2, "the rest": 1}, "other_spins_edge_below_the_valence_band_top_eV": 0.73, "other_spins_edge_above_the_conduction_band_bottom_eV": 0.47, "top_and_bottom_have_opposite_spins": false}, "structure": {"cell": {"a": 5.31, "c": 10.403}, "sites": [["Sr", "2b", 0, 0, 0], ["Ni", "2c", "1/3", "2/3", 0.25], ["Co", "2d", "2/3", "1/3", 0.25], ["F", "12i", 0.0049, 0.363, 0.1441]], "relaxed_in": "r²SCAN+U (U = 2.4 eV on Ni and 2.3 eV on Co)", "starting_structure": "a calculated one from the Alexandria database"}, "ground_state": {"method": "r²SCAN+U", "program": "our DFT code", "energy_above_hull_meV_per_atom": 21, "magnetic_order": "ferromagnetic", "kind_of_order_is_decided_in_this_method": false}, "notes_on_the_results": {"notes": ["The remaining notes are on the crystal's structure and ground state.", "The magnetic order is undecided, since the lowest states are too close to rank with confidence.", "The electrons with a U may settle in several states, and this is the lowest that a search found in this cell."]}, "run_times": {"this_property": ["Our DFT code, r²SCAN+U single point with density of states, 2 runs (18 atoms, 108 k-points, 864-point k-mesh for the density of states, spin-polarised): 41 to 46 s each on 16 vCPUs (AMD EPYC).", "Of these, the runs added for the analysis of the shells (methods run: r²SCAN+U) used 11 vCPU-minutes.", "Of these, the runs added for the analysis of the band edges (methods run: r²SCAN+U) used 12 vCPU-minutes.", "A calculation may also rest on runs that weren't added for it."]}}